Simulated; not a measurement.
{"formula": "PtTe2Br", "space_group": "C2/m", "property": "plasma frequency and Fermi velocity", "method": {"name": "r²SCAN+rVV10", "program": "The DFT code and BoltzTraP2 26.3.1", "known_error": "In our tests on 28 metals, its plasma frequencies missed the measured ones by 13% in the median and were mostly too high, most of all in the magnets Fe and FeSn, at 1.7 and 2.6 times the measured."}, "notes": ["BoltzTraP2 interpolated the bands from 554 irreducible k-points. The sums over the Fermi surface are at 300 K, without spin–orbit coupling. The plasma frequency is Drude's, unscreened. All electrons are taken to have one mean free path λ, which isn't calculated. Correlations that make electrons heavier are left out."], "values": {"plasma_frequency_eV": 4.04, "rms_fermi_velocity_1e5_m_per_s": 6.46, "resistivity_times_mean_free_path_1e-16_ohm_m2": 20.4, "lowest_plasma_frequency_eV": 3.5, "highest_plasma_frequency_eV": 4.32, "resistivity_times_mean_free_path_along_best_axis_1e-16_ohm_m2": 18.1, "resistivity_times_mean_free_path_along_worst_axis_1e-16_ohm_m2": 26.0}, "structure": {"cell": {"a": 7.003, "b": 4.044, "c": 7.723, "beta": 107.35}, "sites": [["Pt", "2a", 0, 0, 0], ["Te", "4i", 0.2746, 0, 0.8208], ["Br", "2d", 0, 0.5, 0.5]], "relaxed_in": "r²SCAN+rVV10", "starting_structure": "a calculated one from the Open Quantum Materials Database"}, "ground_state": {"method": "r²SCAN+rVV10", "program": "dft", "energy_above_hull_meV_per_atom": 10, "magnetic_order": "none"}, "notes_on_the_results": {"notes": ["The plasma frequency is 4.32 eV at 5° from a, 4.23 along b and 3.50 at 5° from the normal to the ab plane, with a root mean square of 4.04. On their own k-mesh, these sums have 0.39 states per eV and atom at the Fermi level.", "The resistivity times λ is 18.1 × 10⁻¹⁶ Ω m² at 5° from a, 18.7 along b and 26.0 at 5° from the normal to the ab plane, with a harmonic mean of 20.4.", "The remaining notes are on the crystal's structure and ground state.", "The crystal's structure is within 0.1 Å of space group R-3m."]}, "run_times": {"this_property": ["r²SCAN+rVV10 single point with band energies, 3 runs (4 atoms, 500 k-points): from 6 s (bands at 554 k-points) to 23 s (bands at 320 k-points) on 16 vCPUs, summing to 36 s.", "BoltzTraP2, band interpolation and Boltzmann transport, 2 runs (4 atoms): 6 s (3 bands, 199 irreducible k-points) and 7 s (4 bands, 554 irreducible k-points) on 4 vCPUs (AMD EPYC).", "Together these used 10 vCPU-minutes."]}}